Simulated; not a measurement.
{"formula": "La2Pd4InGa", "space_group": "P-3m1", "property": "surface energy and work function", "of": {"face": "(0 0 0 1)", "terminations": ["half a plane of Pd, with In at 0.73 Å beneath it as cut", "half a plane of Pd, with La at 1.69 Å, Pd at 3.37 Å and Ga at 4.01 Å beneath it as cut"]}, "method": {"name": "r²SCAN on a slab", "program": "dft", "known_error": "In our r²SCAN tests, work functions were 0.2 eV too low on average and up to 0.7 (37 faces of 16 crystals), and five elements' mean surface energies within 21% of measurement; compounds' are untested."}, "notes": ["The surface stress is rough: in our test on one face of a metal, it went from 0.8 to 1.9 N/m with the mesh and the thickness.", "The cut leaves half of one plane on each side, and a face that ends in a whole plane can have very different values.", "The slab's two sides differ, so its energy and stress are their means, and any pair of numbers is in the order of the terminations.", "The slab is bare and stoichiometric. A learned potential (PET-OMat) chose its cut and starting positions, from which r²SCAN relaxed it, with its middle held. A reconstruction may have been missed, and no other thickness was tried."], "values": {"mean_surface_energy_J_per_m2": 1.13, "work_function_eV": [4.07, 3.43], "mean_tensile_surface_stress_averaged_over_directions_N_per_m": 1.2, "outer_atoms_move_out_from_slab_middle_A": [{"Pd": -0.38}, {"Pd": -0.41}]}, "structure": {"cell": {"a": 4.558, "c": 9.497}, "sites": [["La", "2d", "1/3", "2/3", 0.2548], ["Pd", "2d", "1/3", "2/3", 0.568], ["Pd", "2d", "1/3", "2/3", 0.9226], ["In", "1a", 0, 0, 0], ["Ga", "1b", 0, 0, 0.5]], "relaxed_in": "r²SCAN", "starting_structure": "a calculated one from the Open Quantum Materials Database", "slab": {"atoms": 32, "thickness_A": 19.0, "surface_cell": {"a": 4.56, "b": 7.89, "gamma": 90.0}}}, "ground_state": {"method": "r²SCAN", "program": "dft", "energy_above_hull_meV_per_atom": 29, "magnetic_order": "none"}, "notes_on_the_results": {"notes": ["The cut breaks 16.7 La–In (3.58 Å), 16.7 La–Pd (3.12 to 3.15 Å), 11.1 Pd–Pd (3.01 to 3.37 Å) and 8.3 Pd–In (2.73 Å) bonds per nm², for the two new faces together.", "Another cut of this face gives 1.1 J/m², as the mean of its two sides."]}, "run_times": {"this_property": ["The learned potential PET-OMat, first guess at the structure, which DFT may not use (8 atoms): 11 s on 4 vCPUs (AMD EPYC).", "The learned potential PET-OMat, screening and relaxations of candidate slabs, 4 runs (at most 112 atoms): from 27 s (1 face) to 3.2 min (12 faces) on 16 vCPUs, summing to 5.2 min.", "r²SCAN relaxation in a fixed cell, 4 runs (cell with vacuum): from 24 s (16 atoms, 64 k-points, 4 steps) to 3.2 min (48 atoms, 16 k-points, 5 steps) on 16 vCPUs, summing to 5.9 min.", "r²SCAN single point, 7 runs: from 36 s (16 atoms, 612 k-points) to 4.3 min (48 atoms, 36 k-points, cell with vacuum) on 16 vCPUs, summing to 11 min.", "r²SCAN single point (8 atoms, 1,008 k-points): 33 s on 4 vCPUs (Intel Xeon).", "Together these used 5.8 vCPU-hours.", "These runs were for 4 cuts of its faces together."]}}